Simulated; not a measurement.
{"formula": "CsPO3", "space_group": "Pnma", "property": "refractive index and optical absorption", "method": {"name": "r²SCAN by independent particles, moved to HSE06's gap, without excitons, local fields, phonons or spin–orbit coupling", "program": "dft", "known_error": "In our tests on 54 crystals with direct gaps over 1.2 eV, it missed the refractive index measured below the gap by 3% on average, while Abbe numbers were about a quarter too high, and absorption near the edge was often only half the measured."}, "notes": ["The onsets share the error of HSE06's gap. In our tests on 19 crystals other than halides to which it gave over 6 eV, HSE06 missed the measured gap, mostly an edge of absorption, by 0.65 eV on average, and was usually too narrow.", "The remaining notes are on the crystal's structure and ground state.", "The gap in r²SCAN is typically 20 to 30% too narrow, by our tests."], "caution": "The crystal's structure or ground state is in some doubt; see the notes after the results.", "values": {"refractive_index_at_long_wavelengths": 1.54, "electronic_permittivity": 2.38, "refractive_index_at_589_nm": 1.55, "refractive_index_at_589_nm_by_polarisation": {"along a": 1.54, "along b": 1.57, "along c": 1.55}, "birefringence_at_long_wavelengths": 0.026, "birefringence_at_589_nm": 0.028, "abbe_number": 75, "onset_of_direct_absorption_at_1_per_μm_eV": 7.82, "onset_above_band_gap_eV": 1.18, "onset_of_direct_absorption_at_10_per_μm_eV": 8.56, "direct_absorption_at_589_nm_per_μm": 0, "efficiency_of_an_ideal_solar_cell_0.5_μm_thick_by_direct_absorption_percent": 0.0}, "structure": {"cell": {"a": 4.588, "b": 6.522, "c": 13.247}, "sites": [["Cs", "4c", 0.2164, 0.25, 0.0969], ["P", "4c", 0.334, 0.25, 0.8219], ["O", "4c", 0.1724, 0.25, 0.7137], ["O", "8d", 0.2212, 0.5531, 0.3753]], "relaxed_in": "r²SCAN", "starting_structure": "a calculated one from the Materials Cloud three-dimensional crystals database, as copied in the data set Massive Atomic Diversity"}, "ground_state": {"method": "r²SCAN", "program": "dft", "energy_above_hull_meV_per_atom": 13, "magnetic_order": "none"}, "notes_on_the_results": {"notes": ["Every transition is moved up by 1.05 eV, which makes the least direct gap 6.70 eV, as in HSE06. The band gap in HSE06 is 6.65 eV, and without phonons nothing is absorbed between the two.", "The transition across r²SCAN's least direct gap, at Γ, is weak: its Kane energy 2|p|²/m is 0.22 eV, as a mean over polarisations (0.00 along a, 0.66 along b and 0.00 along c). The first transition at that point whose mean Kane energy is 1 eV or more lies 1.45 eV higher.", "Direct absorption that is under 1 per μm, but can still matter in a thick piece, begins at the least direct gap of 6.70 eV.", "Some polarisation reaches 1 per μm at 7.09 eV, and at 8.13 eV all of them do, a spread of 1.04 eV. By axis, it is first reached at 7.82 eV along a, 7.09 eV along b and 8.13 eV along c.", "Up to 14 eV, the mean ε₂, smoothed, has peaks of 2.2 at 10.4 eV and 2.1 at 12.0 eV.", "The remaining notes are on the crystal's structure and ground state.", "The crystal lies 13 meV per atom above another structure of this formula, one from the Materials Project in space group P2_1/c."]}, "run_times": {"this_property": ["HSE06 single point with band energies (20 atoms, 18 k-points, bands at 7 k-points): 28 s on 16 vCPUs (AMD EPYC).", "r²SCAN single point with independent-particle optics, 2 runs (20 atoms, 48 k-points): 30 s (1 k-point for the optics, 50 empty bands) and 8.0 min (83 empty bands) on 4 vCPUs (AMD EPYC).", "Together these used 42 vCPU-minutes."]}}